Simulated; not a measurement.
{"material": "amorphous SiO₂/largely crystalline HfO₂ with an oxide layer of 50% P and 50% Y", "family": "dipole layers between amorphous silica and largely crystalline hafnia", "design": {"dopant": "P", "codopant": "Y", "share": 50}, "added_cations_1e14_per_cm2": {"P": 3.63, "Y": 3.63}, "method": "Learned potentials made this structure. NEP89 quenched the two films, and PET-MAD relaxed them, and then, with every mass set to 25 u, melted the middle of the stack at 5000 K, held it at 3200 K for 4.5 ps, cooled it to 1400 K in 9 ps and then to 100 K, and relaxed it. r²SCAN at 500 eV (PAW, Γ point, dipole correction) then relaxed it for up to 12 steps, towards 0.12 eV/Å. Atoms tagged 0 stayed where the potentials put them, and those tagged 2 moved as one body. A threshold shift is the vacuum step of a blank, which is the same stack with a layer of HfO₂, less this stack's. In trials with P alone, no chain of bonds joined the silica to the hafnia in 3 of 16 cells. The shift of such a cell is that of two separate faces with the oxide between them, and not of a bonded gate stack.", "check_against_measurements": "This method missed its check: for six elements, differences between mean shifts were 0.32 V off, where 0.25 was allowed and predicting no change gives 0.44. That supports a large change's direction, and not its size. The other quantities are unchecked. No measured shift was compared for P. Measured with Y alone, in other stacks: −0.14 V for 0.1 nm of its oxide, and −0.22 V for 0.7 nm (Zheng et al., IEEE Transactions on Electron Devices, 2022).", "limits": "There is no silicon channel, gate metal or fixed charge, and the layer was put at the interface by hand. The potentials have no explicit long-range electrostatics. PET-MAD's energies favour large dipoles more than r²SCAN's do, so it probably exaggerates differences between layers. The slab's free faces can set its gap.", "note": "This is one small glass. Its step scatters by about 0.8 V from glass to glass, so only the mean of many is a prediction. A state's shares are as the DFT code divides it among the atoms, and another division would give other shares.", "caution": "Some of these results are doubtful; see the notes after them.", "zero_of_the_shifts": "The blank only adds HfO₂ to HfO₂, which should shift nothing, yet its vacuum step lies 0.26 ± 0.05 V from that of the stack with no layer, for an unknown cause. So the zero of these shifts is unsure by about that much, and those from the blank were mostly more negative than the measured ones.", "threshold_shift_of_all_cells_V": {"mean": -0.352, "standard_error": 0.103, "cells": 126, "mean_from_the_stack_with_no_layer": -0.091}, "r2SCAN": {"vacuum_step_hafnia_less_silica_eV": -1.316, "slab_gap_eV": 3.811, "highest_filled_state_shares": {"O": 0.95, "Si": 0.0, "Hf": 0.05, "P": 0.0, "Y": 0.0}, "lowest_empty_state_shares": {"O": 0.42, "Si": 0.0, "Hf": 0.53, "P": 0.01, "Y": 0.04}, "threshold_shift_V": -0.035, "largest_force_left_eV_per_angstrom": 0.524, "dopants": {"P": {"effective_coordination_number": 3.93, "oxygen_bond_angstrom": 1.54, "share_of_its_oxygens_on_Si": 0.0, "share_of_its_oxygens_on_Hf": 0.69}, "Y": {"effective_coordination_number": 5.57, "oxygen_bond_angstrom": 2.277, "share_of_its_oxygens_on_Si": 0.26, "share_of_its_oxygens_on_Hf": 0.52}}, "Si_O_Si_bridges": 46, "oxygens_on_one_Si": 4, "O_O_bonds": 0}, "structure_from_the_learned_potentials": {"cell_angstrom": [10.5, 10.5, 30.0], "elements": "O O O O Si O O Si O Si O Si O O O O O Si Si O O Si Si Si O Si O O O Si O O O Si Si O O O Si O Si O O Si O Si O O Si O O O O O Si O O O O O O Si O Si Si O O O Si O O Si O O Hf O O O O O Hf O Hf Hf O O O Hf Hf O Hf Hf O O Hf Hf O O O O O O O O O Hf O O Hf Hf O O O O O O O Hf O O O Hf Hf Hf O Hf Hf O O O Hf O O O Hf O O O Hf O Hf O Hf O O O O O P O P O O O Y O Y O Y O O O O Y O P P O", "tags": "111010101100111010101010011111110101000001110000000000011001110011110001112212122212112122222111111122121221212212112121112111222212211221112122111111111111111111111111", "positions_angstrom": [[0.764, 1.833, 10.224], [7.748, 8.361, 9.871], [9.93, 2.504, 12.271], [5.884, 2.443, 5.755], [0.822, 1.778, 11.867], [0.564, 1.267, 5.67], [7.486, 1.643, 12.5], [8.22, 1.629, 8.555], [8.671, 5.99, 9.686], [3.771, 5.389, 10.816], [4.979, 0.571, 7.52], [3.121, 4.092, 7.937], [6.68, 9.535, 12.093], [0.498, 9.415, 9.974], [1.026, 8.015, 12.16], [8.508, 2.124, 5.515], [9.181, 9.185, 11.912], [9.2, 8.319, 6.132], [1.449, 8.322, 9.231], [8.0, 7.351, 5.526], [5.51, 0.769, 10.161], [5.835, 0.018, 8.773], [7.781, 8.494, 11.491], [1.862, 1.843, 9.032], [3.276, 1.653, 5.886], [4.336, 7.865, 9.284], [8.425, 2.044, 10.092], [3.291, 4.851, 9.36], [10.183, 5.724, 11.831], [1.0, 6.553, 11.395], [8.052, 4.202, 11.616], [0.971, 6.872, 9.808], [7.012, 6.582, 7.803], [8.632, 5.687, 11.291], [3.934, 6.487, 6.424], [2.965, 8.606, 9.657], [9.583, 1.3, 7.751], [5.411, 6.386, 5.73], [4.66, 1.943, 6.704], [0.157, 7.94, 5.483], [6.974, 6.236, 6.202], [3.208, 10.236, 11.605], [3.24, 1.804, 9.968], [8.442, 2.61, 11.612], [1.915, 0.639, 7.94], [9.534, 1.0, 6.148], [1.792, 3.168, 8.069], [2.84, 7.321, 5.565], [8.152, 7.243, 8.763], [7.395, 0.229, 8.367], [2.162, 9.77, 5.679], [4.149, 7.168, 7.866], [7.429, 4.682, 5.883], [3.195, 5.057, 6.649], [1.643, 8.293, 6.062], [4.916, 1.152, 12.57], [4.612, 6.766, 10.459], [9.048, 9.944, 5.881], [7.467, 2.858, 7.797], [7.794, 6.922, 12.0], [4.463, 4.415, 11.858], [6.425, 0.476, 12.891], [4.41, 3.12, 7.794], [1.981, 0.748, 6.295], [4.123, 0.891, 11.022], [0.729, 0.175, 12.349], [5.466, 8.974, 9.032], [2.123, 2.297, 12.677], [7.337, 3.072, 6.188], [9.196, 7.953, 7.735], [1.437, 8.235, 7.659], [0.239, 9.331, 11.577], [5.461, 7.309, 19.229], [2.666, 8.853, 17.979], [2.181, 0.583, 24.089], [0.429, 6.982, 24.514], [3.926, 9.137, 20.564], [2.184, 9.83, 22.505], [5.317, 9.777, 17.931], [5.682, 9.837, 22.502], [9.18, 0.584, 24.087], [5.682, 7.31, 22.703], [9.142, 7.708, 19.845], [5.681, 0.587, 24.086], [7.954, 5.992, 20.343], [3.308, 6.302, 14.291], [5.681, 2.06, 22.696], [5.752, 2.469, 19.74], [7.432, 8.424, 22.985], [7.432, 4.542, 24.459], [5.681, 5.837, 24.09], [0.433, 3.17, 22.987], [3.932, 4.541, 24.462], [9.471, 3.579, 18.659], [5.691, 9.356, 15.826], [1.888, 9.077, 19.993], [6.833, 0.644, 19.934], [4.349, 3.466, 20.712], [3.95, 0.084, 15.838], [9.412, 0.972, 19.453], [0.431, 4.54, 24.459], [9.182, 7.305, 22.693], [10.246, 2.212, 16.717], [7.434, 6.984, 24.512], [7.454, 8.424, 20.875], [7.432, 3.174, 22.985], [2.181, 7.303, 22.699], [1.837, 0.504, 19.359], [3.93, 8.422, 22.989], [9.067, 4.379, 20.435], [7.432, 9.792, 24.46], [0.43, 9.789, 24.456], [7.339, 3.328, 20.89], [2.181, 2.053, 22.698], [4.248, 5.057, 18.26], [2.651, 6.777, 19.898], [3.929, 6.982, 24.517], [5.844, 9.158, 19.957], [9.182, 2.056, 22.698], [1.861, 3.797, 18.763], [6.528, 3.858, 18.602], [0.564, 2.186, 18.949], [3.931, 3.173, 22.987], [3.415, 3.598, 17.197], [0.038, 5.875, 20.214], [0.953, 7.841, 16.806], [2.181, 5.833, 24.091], [5.681, 4.588, 22.504], [3.931, 1.733, 24.513], [3.933, 9.791, 24.463], [3.496, 0.24, 17.728], [7.43, 1.734, 24.511], [9.179, 9.833, 22.502], [6.464, 0.092, 14.479], [3.733, 6.941, 18.167], [9.182, 4.582, 22.501], [0.431, 1.731, 24.517], [0.438, 3.249, 20.8], [1.787, 5.015, 20.367], [0.265, 8.394, 18.555], [9.181, 5.836, 24.085], [0.261, 8.495, 20.939], [0.432, 8.419, 22.985], [2.184, 4.582, 22.506], [8.002, 5.49, 16.126], [2.345, 5.701, 11.696], [2.183, 8.424, 15.13], [7.624, 1.314, 17.701], [8.307, 6.935, 16.533], [2.051, 1.765, 17.172], [8.077, 0.473, 18.896], [2.019, 6.306, 17.128], [4.371, 7.601, 16.22], [4.402, 2.034, 18.211], [2.86, 0.078, 13.686], [1.634, 3.458, 15.493], [3.229, 4.126, 13.628], [1.152, 0.953, 14.972], [8.061, 3.462, 17.108], [9.688, 7.381, 15.939], [8.475, 6.944, 18.054], [4.264, 3.634, 15.483], [8.104, 9.465, 18.696], [5.878, 5.422, 20.309], [4.432, 8.661, 14.112], [1.069, 2.102, 15.933], [3.526, 7.652, 14.877], [7.219, 7.958, 16.088]]}, "structure_after_r2SCAN": {"cell_angstrom": [10.5, 10.5, 30.0], "elements": "O O O O Si O O Si O Si O Si O O O O O Si Si O O Si Si Si O Si O O O Si O O O Si Si O O O Si O Si O O Si O Si O O Si O O O O O Si O O O O O O Si O Si Si O O O Si O O Si O O Hf O O O O O Hf O Hf Hf O O O Hf Hf O Hf Hf O O Hf Hf O O O O O O O O O Hf O O Hf Hf O O O O O O O Hf O O O Hf Hf Hf O Hf Hf O O O Hf O O O Hf O O O Hf O Hf O Hf O O O O O P O P O O O Y O Y O Y O O O O Y O P P O", "tags": "111010101100111010101010011111110101000001110000000000011001110011110001112212122212112122222111111122121221212212112121112111222212211221112122111111111111111111111111", "positions_angstrom": [[0.727, 1.841, 10.172], [7.71, 8.374, 9.844], [9.903, 2.568, 12.229], [5.884, 2.443, 5.755], [0.775, 1.828, 11.802], [0.564, 1.267, 5.67], [7.444, 1.735, 12.458], [8.22, 1.629, 8.555], [8.657, 6.01, 9.703], [3.751, 5.403, 10.791], [4.979, 0.571, 7.52], [3.121, 4.092, 7.937], [6.639, 9.615, 12.016], [0.448, 9.419, 9.916], [0.981, 8.048, 12.102], [8.508, 2.124, 5.515], [9.133, 9.22, 11.874], [9.2, 8.319, 6.132], [1.395, 8.29, 9.224], [8.0, 7.351, 5.526], [5.524, 0.851, 10.113], [5.835, 0.018, 8.773], [7.73, 8.535, 11.46], [1.862, 1.843, 9.032], [3.276, 1.653, 5.886], [4.308, 7.848, 9.298], [8.424, 2.074, 10.078], [3.271, 4.883, 9.337], [10.134, 5.765, 11.864], [0.945, 6.57, 11.37], [8.003, 4.253, 11.613], [0.846, 6.86, 9.78], [7.012, 6.582, 7.803], [8.592, 5.736, 11.31], [3.934, 6.487, 6.424], [2.899, 8.48, 9.717], [9.583, 1.3, 7.751], [5.411, 6.386, 5.73], [4.66, 1.943, 6.704], [0.157, 7.94, 5.483], [6.974, 6.236, 6.202], [3.193, 10.29, 11.433], [3.24, 1.906, 9.926], [8.418, 2.674, 11.576], [1.915, 0.639, 7.94], [9.534, 1.0, 6.148], [1.792, 3.168, 8.069], [2.84, 7.321, 5.565], [8.152, 7.243, 8.763], [7.395, 0.229, 8.367], [2.162, 9.77, 5.679], [4.149, 7.168, 7.866], [7.429, 4.682, 5.883], [3.195, 5.057, 6.649], [1.643, 8.293, 6.062], [4.868, 1.252, 12.46], [4.641, 6.749, 10.456], [9.048, 9.944, 5.881], [7.467, 2.858, 7.797], [7.74, 6.973, 11.996], [4.406, 4.405, 11.832], [6.363, 0.572, 12.772], [4.41, 3.12, 7.794], [1.981, 0.748, 6.295], [4.119, 0.972, 10.94], [0.666, 0.216, 12.258], [5.394, 9.006, 9.078], [2.11, 2.318, 12.556], [7.337, 3.072, 6.188], [9.196, 7.953, 7.735], [1.437, 8.235, 7.659], [0.184, 9.355, 11.514], [5.023, 7.654, 18.883], [2.192, 9.224, 17.509], [1.672, 1.056, 23.598], [-0.08, 7.455, 24.022], [3.41, 9.559, 20.085], [1.675, 10.303, 22.013], [4.935, 9.984, 17.586], [5.173, 10.31, 22.01], [8.671, 1.058, 23.596], [5.172, 7.784, 22.211], [8.666, 8.087, 19.298], [5.172, 1.06, 23.594], [7.472, 6.383, 19.803], [3.152, 6.458, 14.048], [5.172, 2.534, 22.204], [5.251, 2.683, 19.723], [6.923, 8.897, 22.494], [6.923, 5.015, 23.967], [5.172, 6.31, 23.599], [-0.076, 3.643, 22.496], [3.423, 5.014, 23.97], [8.801, 3.896, 18.154], [5.443, 9.541, 15.578], [1.3, 9.473, 19.511], [6.454, 0.952, 19.531], [3.725, 3.735, 20.368], [3.776, 0.352, 15.48], [8.959, 1.336, 19.073], [-0.078, 5.013, 23.967], [8.673, 7.778, 22.201], [10.169, 2.429, 16.442], [6.925, 7.457, 24.021], [7.005, 8.827, 20.403], [6.923, 3.647, 22.493], [1.672, 7.776, 22.208], [1.291, 0.89, 18.78], [3.421, 8.895, 22.498], [8.679, 4.835, 19.901], [6.923, 10.265, 23.969], [-0.079, 10.262, 23.964], [6.829, 3.775, 20.371], [1.672, 2.526, 22.206], [3.441, 5.55, 18.553], [1.993, 7.389, 19.532], [3.42, 7.456, 24.026], [5.353, 9.525, 19.57], [8.673, 2.529, 22.206], [1.467, 4.053, 18.311], [5.505, 4.081, 18.182], [0.089, 2.54, 18.476], [3.422, 3.646, 22.495], [3.425, 3.842, 17.362], [-0.385, 6.249, 19.601], [0.552, 8.141, 16.313], [1.672, 6.306, 23.599], [5.172, 5.062, 22.012], [3.422, 2.206, 24.022], [3.424, 10.264, 23.971], [3.109, 0.523, 17.319], [6.921, 2.207, 24.019], [8.67, 10.306, 22.011], [6.37, 0.255, 14.357], [3.229, 7.44, 17.926], [8.673, 5.056, 22.01], [-0.078, 2.204, 24.025], [-0.03, 3.725, 20.314], [1.432, 5.423, 19.795], [-0.184, 8.769, 18.026], [8.672, 6.309, 23.593], [-0.324, 8.937, 20.446], [-0.077, 8.892, 22.493], [1.674, 5.055, 22.014], [7.553, 5.677, 15.637], [2.3, 5.722, 11.63], [1.989, 8.613, 14.756], [7.215, 1.647, 17.27], [7.98, 7.097, 16.025], [2.09, 2.228, 16.698], [7.668, 0.808, 18.469], [1.62, 6.685, 16.818], [4.076, 7.79, 16.006], [4.041, 2.021, 18.257], [2.718, 0.174, 13.488], [1.304, 3.645, 14.874], [3.139, 4.247, 13.584], [1.015, 1.048, 14.824], [7.238, 3.797, 16.735], [9.356, 7.48, 15.404], [8.148, 7.172, 17.535], [4.126, 4.03, 15.598], [7.739, 9.812, 18.176], [5.39, 5.762, 19.886], [4.29, 8.795, 13.878], [0.949, 2.355, 15.569], [3.332, 7.813, 14.612], [6.915, 8.132, 15.598]]}, "notes_on_the_results": {"known_limit": "The melt's height was fixed by an assumed volume for each oxide, mostly near its crystal's, so the added thickness largely repeats that input, and says little about which volumes suit a glass. Also, the blank's own HfO₂ opens about two Si–O–Si bridges a cell, and leaves about four more oxygens on one Si, so a gain in bridges against the blank needn't mean that a layer makes any. "}, "run_times": ["melt and quench of 2 cells with the learned potential PET-MAD, 64 runs (168 atoms): 2,067 to 4,628 s each on 4 vCPUs (AMD EPYC, Intel Xeon).", "r²SCAN relaxation, 128 runs (168 atoms): 126 to 1,154 s each on 16 vCPUs (AMD EPYC, Intel Xeon).", "HSE06 single point, 4 runs (168 atoms): 426 to 1,003 s each on 16 vCPUs (AMD EPYC, Intel Xeon)."]}